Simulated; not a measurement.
{"formula": "CuSe", "space_group": "P6_3/mmc", "property": "each d shell's own U and V, and the gap and moments with them", "method": {"name": "linear response for U and V, starting from the crystal as relaxed in r²SCAN", "program": "dft", "settings": {"element": "Cu"}, "run_in": "PBEsol+U+V", "as_run": ["Linear response in the DFT code, in PBEsol, gives this crystal no U. Cu has a full d shell, with every orbital at least 95% filled, and a full shell barely responds to a shift of its levels, so that a U from it would mean nothing."], "in_general": "U, the repulsion within a d shell, and V, that with the ligands' p shells, come from their occupations' response to shifted levels, self-consistently in PBEsol, on the ground state's structure and magnetic order. A U belongs to its functional and orbitals, here the 2+ ions'. Gaps missed measured ones by 0.7 eV on average. A 3d oxide's valence top can be falsely O p, as in LiCoO₂. The DFT code calculates the states, their responses and each U and V. Our own scripts take means, gaps and orbitals' shares from its outputs, and the middle of any V that it gives only as a range."}, "values": {"mean_U_by_linear_response_in_eV": null, "mean_V_to_the_ligands_by_linear_response_in_eV": null, "band_gap_by_PBEsol+U+V_in_eV": null, "largest_moment_of_an_atom_by_PBEsol+U+V_in_μB": null, "d_share_of_the_valence-band_top_by_PBEsol+U+V_in_%": null}, "structure": {"cell": {"a": 3.985, "c": 17.352}, "sites": [["Cu", "2c", "1/3", "2/3", 0.25], ["Cu", "4f", "1/3", "2/3", 0.6078], ["Se", "2d", "1/3", "2/3", 0.75], ["Se", "4e", 0, 0, 0.0693]], "relaxed_in": "r²SCAN", "starting_structure": "a calculated one from the Materials Project"}, "notes_on_the_results": {"notes": ["Linear response in the DFT code, in PBEsol, gives this crystal no U. Cu has a full d shell, with every orbital at least 95% filled, and a full shell barely responds to a shift of its levels, so that a U from it would mean nothing."]}, "run_times": {"this_calculation": ["PBEsol+U+V ground state (12 atoms, 25 k-points): 2 s on 32 vCPUs (AMD EPYC)."]}}